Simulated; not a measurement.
{"formula": "Ba2PtIrO6", "space_group": "C2/m", "property": "relaxed structure and formation energy", "method": {"name": "r²SCAN", "program": "our DFT code", "known_error": "On oxides and halides in our tests, it missed measured formation enthalpies by 0.07 eV per atom and volumes by 1% on average. Its competing phases and elements may have used any of our builds. Put on one zero, their energies agreed within 0.13 meV per atom in nine of ten, but about one magnetic run in fifty ended in another state."}, "notes": ["A learned potential took the relaxation's first steps, and DFT finished it. No distortion of lower symmetry was looked for, except any that an order of spins or orbitals brings, so the crystal may be unstable against one.", "The values with spin–orbit coupling rest on a further run, with no atom moved and the spins started along c. All the others leave it out. In our tests on six compounds, our DFT code and VASP differed by 0.01 eV per atom on average in the coupling's effect on the formation energy.", "The hull is built from a list of measured and predicted phases of these elements, in the same method. Most of those were relaxed by a learned potential and then loosely by DFT, which in a few left the potential's cell as it was.", "In our tests the cohesive energies of 22 transition metals missed by 0.4 eV per atom on average, and a compound carries its elements' errors in proportion.", "A label such as O1 counts that element's sites, in the structure's order.", "The formation energy is relative to bcc Ba, fcc Pt, fcc Ir and O₂ molecules.", "Our list of phases has no other structure of this formula, so none was compared.", "Its gap is called direct or indirect in the zone of the magnetic cell, which is twice as large as the crystal's primitive cell and folds its bands.", "Its two gaps alone don't show whether spin–orbit coupling has inverted the bands.", "With spin–orbit coupling a gap in r²SCAN is usually too narrow, unless the bands are inverted, so it needn't be nearer the real one than the gap without.", "The magnetic orders were compared without spin–orbit coupling, which is strong on Ir, and can change which is lowest.", "r²SCAN can choose the wrong magnetic order, or give one to a crystal that really has none."], "caution": "Some of these results are doubtful; see the notes after them.", "structure": {"cell": {"a": 11.151, "b": 5.462, "c": 5.115, "beta": 108.01}, "sites": [["Ba", "4i", 0.2276, 0, 0.7158], ["Pt", "2a", 0, 0, 0], ["Ir", "2d", 0, 0.5, 0.5], ["O", "4i", 0.3319, 0, 0.254], ["O", "8j", 0.0631, 0.2489, 0.296]], "relaxed_in": "r²SCAN", "before_relaxation": {"source": "a calculated one from the Alexandria database", "space_group": "I4/m", "cell": {"a": 5.454, "c": 10.028}, "sites": [["Ba", "4d", 0, 0.5, 0.25], ["Pt", "2a", 0, 0, 0], ["Ir", "2b", 0, 0, 0.5], ["O", "4e", 0, 0, 0.303], ["O", "8h", 0.1831, 0.3211, 0]]}}, "values": {"formation_energy_eV_per_atom": -1.731, "energy_above_hull_meV_per_atom": 51, "cohesive_energy_eV_per_atom": 5.12, "band_gap_eV": 0.26, "gap_is_direct": false, "least_direct_gap_eV": 0.41, "density_g_per_cm3": 8.5, "volume_Å3_per_atom": 14.81, "magnetic_order": "antiferromagnetic", "kind_of_order_is_decided_in_this_method": true, "net_moment_μB_per_formula_unit": 0.0, "formation_energy_with_spin_orbit_eV_per_atom": -1.741, "band_gap_with_spin_orbit_eV": 0.11, "dimensions_of_bonding": 3, "is_polar": false, "nearest_neighbours_Å": {"Ir–O": 1.91, "Pt–O": 1.99, "Ba–O": 2.64}, "neighbours": {"Ba": "8 O at 2.64 to 2.94 Å [2 more O at 3.50 Å]", "Pt": "4 O at 1.99 Å [PtO₄ square, angles 86 to 94°]", "Ir": "6 O (2 at 1.91 and 4 at 1.98 Å) [IrO₆ octahedron, angles 85 to 95°]", "O1": "1 Ir at 1.91 Å and 4 Ba (1 at 2.64, 2 at 2.83 and 1 at 2.94 Å)", "O2": "1 Ir at 1.98 Å, 1 Pt at 1.99 Å (Ir–O–Pt 141°) and 2 Ba at 2.72 Å"}, "shortest_distances_of_other_pairs_Å": {"Ba–Pt": 3.29, "Ba–Ir": 3.54, "Ba–Ba": 3.64, "Pt–Ir": 3.74}, "lowest_mixture_of_other_formulas": [{"formula": "BaIrO3", "space_group": "Pnma", "share_of_atoms": 0.5, "formation_energy_eV_per_atom": -1.826, "structure_is_from": "our own calculations"}, {"formula": "BaPtO3", "space_group": "P6_3cm", "share_of_atoms": 0.5, "formation_energy_eV_per_atom": -1.738, "structure_is_by_analogy": true}], "energy_above_that_mixture_meV_per_atom": 51}, "notes_on_the_results": {"notes": ["The crystal's relaxation began in space group I4/m with 10 atoms in the primitive cell, and didn't keep that symmetry.", "Through its 8 O, Ba shares faces with 2 Ba and 1 Ir, edges with 2 Ba, 1 Pt and 2 Ir, and corners with 4 Ba, 2 Pt and 1 Ir. Through its 4 O, Pt shares edges with 2 Ba, and corners with 4 Ba and 4 Ir. Through its 6 O, Ir shares faces with 2 Ba, edges with 4 Ba, and corners with 2 Ba and 4 Pt.", "The BaIrO₃ in the mixture lies 11 meV per atom below a measured form, which is in space group C2/m (COD 4124001).", "Without a U, the gap in r²SCAN of a compound with moments on an open d shell can be several times too narrow."]}, "run_times": {"relaxation_and_ground_state": ["The learned potential PET-MAD, first guess at the structure, which DFT may not use (10 atoms): 11 s on 4 vCPUs (AMD EPYC).", "Our DFT code, r²SCAN single point, 15 runs: from 8 s (10 atoms, 128 k-points, light settings) to 24 s (20 atoms, 64 k-points, spin-polarised, light settings) on 4 vCPUs (AMD EPYC), summing to 3.3 min.", "Our DFT code, r²SCAN single point, 16 runs (spin-polarised): from 8 s (20 atoms, 64 k-points, light settings) to 56 s (20 atoms, 300 k-points) on 16 vCPUs, summing to 5.3 min.", "Our DFT code, r²SCAN relaxation, 17 runs (spin-polarised): from 11 s (10 atoms, 245 k-points, 2 steps) to 2.1 min (20 atoms, 168 k-points, 12 steps) on 16 vCPUs, summing to 8.0 min.", "Our DFT code, r²SCAN single point, 14 runs (spin-polarised): from 19 s (10 atoms, 120 k-points, light settings) to 9.9 min (20 atoms, 384 k-points) on 4 vCPUs (Intel Xeon), summing to 32 min.", "Our DFT code, r²SCAN single point, 3 runs (20 atoms, spin-polarised): from 75 s (384 k-points) to 8.7 min (792 k-points) on 16 vCPUs (Intel Xeon), summing to 17 min.", "Our DFT code, r²SCAN relaxation (20 atoms, 80 k-points, spin-polarised, 7 steps): 61 s on 16 vCPUs (Intel Xeon).", "Our DFT code, r²SCAN relaxation (20 atoms, 72 k-points, spin-polarised, 2 steps): 3.0 min on 4 vCPUs (Intel Xeon).", "Our DFT code, r²SCAN single point with band energies, 2 runs (20 atoms, 384 k-points, spin-polarised): 2.3 min (bands at 142 k-points) and 3.0 min (bands at 80 k-points) on 16 vCPUs (Intel Xeon).", "Our DFT code, r²SCAN single point with band energies, 2 runs (20 atoms, spin-polarised): 35 s (50 k-points, bands at 14 k-points) and 11 min (384 k-points, bands at 45 k-points) on 4 vCPUs (Intel Xeon).", "Our DFT code, r²SCAN+SOC single point with band energies (20 atoms, 50 k-points, bands at 14 k-points): 14 min on 4 vCPUs (Intel Xeon).", "Our DFT code, r²SCAN+SOC single point with band energies (20 atoms, 50 k-points, with a search for the band edges over many further k-points): 18 min on 16 vCPUs (Intel Xeon).", "Together these used 19 vCPU-hours."]}}